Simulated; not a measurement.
{"formula": "RhIrSb6", "space_group": "C2/m", "property": "Mössbauer parameters", "of": {"nucleus": "121Sb"}, "method": {"name": "r²SCAN+rVV10", "program": "dft", "known_error": "In our tests its isomer shifts missed 16 measured ones by 0.5 mm/s on average, and its quadrupole couplings missed 83 measured ones of various elements, three of them Sb's, by 10% in the median."}, "notes": ["The parameters are for atoms at rest. Velocities are for the γ ray of 37.13 keV. The coupling is eQVzz, for the ground level's tabulated quadrupole moment Q of −543 mb (Stone, IAEA, INDC(NDS)-0833, 2021). A site's number counts its element's sites in the structure's order.", "The isomer shift is against InSb, from the density at the nucleus by a straight line that is fitted to the measured shifts of 16 sites. In our tests that line put InSb itself at +0.47 mm/s, and not at zero. How well it ranks similar crystals hasn't been tested.", "Spin–orbit coupling is left out, which can move the gradients at and beside Ir and Sb. In our tests it moved some heavy elements' by next to nothing, and Bi's in Bi₂Se₃ by over half."], "caution": "The crystal's structure or ground state is in some doubt; see the notes after the results.", "structure": {"cell": {"a": 13.125, "b": 9.284, "c": 9.285, "beta": 134.97}, "sites": [["Rh", "4e", 0.25, 0.25, 0], ["Ir", "4f", 0.25, 0.25, 0.5], ["Sb", "4i", 0.1604, 0, 0.5073], ["Sb", "4i", 0.1603, 0, 0.8147], ["Sb", "8j", 0.0007, 0.3462, 0.6611], ["Sb", "8j", 0.1537, 0.1604, 0.1532]], "relaxed_in": "r²SCAN+rVV10", "starting_structure": "a calculated one from the Alexandria database"}, "values": {"sites": {"Sb1": {"isomer_shift_mm_per_s": -0.01, "quadrupole_coupling_mm_per_s": 7.64, "Vzz_1e21_V_per_m2": -17.4, "asymmetry": 0.74, "Vzz_axis": "along b"}, "Sb2": {"isomer_shift_mm_per_s": -0.38, "quadrupole_coupling_mm_per_s": 6.96, "Vzz_1e21_V_per_m2": -15.9, "asymmetry": 0.65, "Vzz_axis": "along b"}, "Sb3": {"isomer_shift_mm_per_s": -0.2, "quadrupole_coupling_mm_per_s": 7.35, "Vzz_1e21_V_per_m2": -16.8, "asymmetry": 0.69, "Vzz_axis": "at 30° to its shortest bond (to Rh)"}, "Sb4": {"isomer_shift_mm_per_s": -0.2, "quadrupole_coupling_mm_per_s": 7.34, "Vzz_1e21_V_per_m2": -16.7, "asymmetry": 0.69, "Vzz_axis": "along c"}}, "mean_isomer_shift_mm_per_s": -0.2}, "ground_state": {"method": "r²SCAN+rVV10", "program": "dft", "energy_above_hull_meV_per_atom": 0, "magnetic_order": "none"}, "notes_on_the_results": {"notes": ["By Löwdin's projections, Sb1's valence shell holds 1.67 s and 3.27 p electrons, of which the p orbital along the axis of Vzz holds 1.19 electrons, and the two across it 1.04 each on average; Sb3's valence shell holds 1.67 s and 3.27 p electrons, of which the p orbital along the axis of Vzz holds 1.19 electrons, and the two across it 1.04 each on average; Sb4's valence shell holds 1.67 s and 3.27 p electrons, of which the p orbital along the axis of Vzz holds 1.19 electrons, and the two across it 1.04 each on average. These counts move charge from anions to cations, so they compare only between sites with like neighbours, and to about 0.03 electron. In our tests an imbalance of under 0.2 electron followed the gradient poorly. In a few test crystals an s electron was worth about −19 mm/s of shift, and a p electron +1.", "The remaining notes are on the crystal's structure and ground state.", "The ground state's bands, in r²SCAN+rVV10, touch or overlap only slightly, and that functional can close a real gap."]}, "run_times": {"this_property": ["r²SCAN+rVV10 single point with electric field gradients, 2 runs (16 atoms): 15 s (6×6×6 k-mesh) and 51 s (500 k-points) on 16 vCPUs.", "r²SCAN+rVV10 single point (16 atoms, 6×6×6 k-mesh): 25 s on 16 vCPUs (AMD EPYC).", "Together these used 24 vCPU-minutes."]}}